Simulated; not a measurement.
{"formula": "Rb2KPaS4", "space_group": "P2/m", "property": "electric field gradients and quadrupole couplings", "method": {"name": "r²SCAN+rVV10", "program": "dft", "known_error": "In our tests on 74 crystals, 83 quadrupole couplings of various elements lay typically 10% from the measured ones, and within 25% four times in five, though small ones can be far off."}, "notes": ["The gradients are for atoms at rest. Vzz is the tensor's principal value of largest size. A coupling is the size of eQVzz/h, for the isotope's tabulated quadrupole moment Q (Stone, IAEA, INDC(NDS)-0833, 2021). A site's number counts its element's sites in the structure's order. The gradients are calculated with harder PAW data than usual, which can change the gradients at elements other than Pa by about a tenth.", "Spin–orbit coupling is left out, which can move the gradients at and beside Pa. In our tests it moved some heavy elements' by next to nothing, and Bi's in Bi₂Se₃ by over half.", "The remaining notes are on the crystal's structure and ground state.", "Few compounds of Pa have been made, so a missing competing phase is likelier than usual.", "The gap in r²SCAN+rVV10 is typically 20 to 30% too narrow, by our tests.", "With spin–orbit coupling a gap in r²SCAN+rVV10 is usually too narrow, so it needn't be nearer the real one than the gap without."], "caution": "Some of these results are doubtful; see the notes after them.", "values": {"sites": {"Rb1": {"Vzz_1e21_V_per_m2": -4.08, "asymmetry": 0.34, "isotope": "87Rb", "quadrupole_coupling_size_MHz": 13.2, "highest_NQR_line_MHz": 6.71}, "Rb2": {"Vzz_1e21_V_per_m2": -6.97, "asymmetry": 0.54, "isotope": "87Rb", "quadrupole_coupling_size_MHz": 22.5, "highest_NQR_line_MHz": 11.8}, "K": {"Vzz_1e21_V_per_m2": -2.0, "asymmetry": 0.83, "isotope": "39K", "quadrupole_coupling_size_MHz": 2.91, "highest_NQR_line_MHz": 1.61}, "Pa": {"Vzz_1e21_V_per_m2": 30.5, "asymmetry": 0.89, "Vzz_axis": "at 90° to its shortest bond (to S)"}, "S1": {"Vzz_1e21_V_per_m2": -1.18, "asymmetry": 0.29, "isotope": "33S", "quadrupole_coupling_size_MHz": 1.98, "highest_NQR_line_MHz": 1.0}, "S2": {"Vzz_1e21_V_per_m2": -4.0, "asymmetry": 0.03, "isotope": "33S", "quadrupole_coupling_size_MHz": 6.71, "highest_NQR_line_MHz": 3.36}}}, "structure": {"cell": {"a": 7.598, "b": 4.209, "c": 7.875, "beta": 107.88}, "sites": [["Rb", "1a", 0, 0, 0], ["Rb", "1e", 0.5, 0.5, 0], ["K", "1f", 0, 0.5, 0.5], ["Pa", "1g", 0.5, 0, 0.5], ["S", "2m", 0.2897, 0, 0.6977], ["S", "2n", 0.3009, 0.5, 0.3068]], "relaxed_in": "r²SCAN+rVV10", "starting_structure": "a calculated one from the Alexandria database"}, "ground_state": {"method": "r²SCAN+rVV10", "program": "dft", "energy_above_hull_meV_per_atom": 28, "magnetic_order": "none"}, "notes_on_the_results": {"notes": ["Where the asymmetry is near 1, Vzz's sign and axis say little."]}, "run_times": {"this_property": ["r²SCAN+rVV10 single point with electric field gradients (8 atoms, 168 k-points, 800 eV cutoff): 3.1 min on 4 vCPUs (Intel Xeon)."]}}